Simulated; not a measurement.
{"formula": "KNa2BO3", "space_group": "Pmmn", "property": "phonon spectrum", "method": {"name": "harmonic phonons by finite displacements in r²SCAN", "program": "The DFT code for the forces and phonopy 4.13 for the interpolation, with our own scripts for the force constants and sums", "known_error": "In our tests of r²SCAN on insulators without moments, the highest optical frequency at Γ, without any longitudinal shift, was typically 1.3% from the measured one (91 crystals) and the entropy at 298 K 1.2% (62), with nine in ten within about 6 and 4%, but one soft polar mode was 30% too low."}, "notes": ["The force constants are from frozen waves at 8 distinct wavevectors, on a superlattice that is at least 11 Å across.", "The LO–TO splitting is from Born charges and ε∞ found by perturbation theory with r²SCAN.", "The optical frequencies at Γ are without the shift of the longitudinal modes.", "The sums over the modes are given whether or not the crystal survives to each temperature, and leave out anharmonicity and thermal expansion.", "An instability between the calculated wavevectors could be missed, as could a weak one to a uniform strain.", "The Debye temperature is that of a Debye spectrum with the same mean frequency, and can lie far from the usual one, which rests on the sound waves.", "The dispersion's lines are in the reciprocal axes of the conventional cell, and run from Γ up to the wave that doubles the primitive cell. A point with * is interpolated, which is least sure for the lowest branches, and can make a real mode imaginary. At ζ = 0 the longitudinal modes have their shift for that direction.", "Wavevectors q are in the reciprocal axes of the conventional cell.", "The remaining notes are on the crystal's structure and ground state.", "The gap in r²SCAN is typically 20 to 30% too narrow, by our tests."], "structure": {"origin_choice": 2, "cell": {"a": 5.581, "b": 5.983, "c": 5.55}, "sites": [["K", "2a", 0.25, 0.25, 0.0779], ["Na", "4e", 0.25, 0.5208, 0.6255], ["B", "2b", 0.25, 0.75, 0.2041], ["O", "2b", 0.25, 0.75, 0.9558], ["O", "4f", 0.5371, 0.25, 0.6648]], "relaxed_in": "r²SCAN", "starting_structure": "a measured one from the Crystallography Open Database"}, "values": {"has_imaginary_modes": false, "highest_frequency_cm-1": 1340, "optical_frequencies_at_gamma_cm-1": [101, 106, 115, 117, 126, 136, 137, 150, 154, 168, 180, 190, 194, 197, 222, 223, 223, 235, 264, 267, 270, 277, 278, 279, 280, 286, 309, 553, 561, 609, 611, 788, 791, 909, 909, 1162, 1193, 1254, 1255], "highest_longitudinal_frequency_at_gamma_cm-1": 1340, "frequencies_at_zone_boundary_cm-1": {"q = (0, 1/2, 0)": [49, 49, 76, 76, 108, 108, 135, 135, 137, 137, 170, 170, 180, 180, 190, 190, 204, 204, 232, 232, 256, 256, 260, 260, 264, 264, 268, 268, 356, 356, 557, 557, 610, 610, 795, 795, 909, 909, 1176, 1176, 1254, 1254], "q = (0, 0, 1/2)": [51, 63, 85, 90, 99, 103, 108, 111, 128, 134, 168, 172, 189, 191, 203, 208, 211, 222, 225, 241, 242, 255, 268, 269, 270, 276, 280, 290, 294, 325, 553, 561, 599, 612, 788, 791, 907, 913, 1165, 1194, 1269, 1340], "q = (1/2, 0, 0)": [63, 63, 77, 77, 100, 100, 130, 130, 142, 142, 174, 174, 185, 185, 202, 202, 222, 222, 232, 232, 259, 259, 263, 263, 276, 276, 278, 278, 314, 314, 566, 566, 609, 609, 789, 789, 905, 905, 1232, 1232, 1252, 1252], "q = (1/2, 0, 1/2)": [64, 64, 88, 88, 117, 117, 128, 128, 171, 171, 172, 172, 192, 192, 202, 202, 212, 212, 243, 243, 255, 255, 265, 265, 267, 267, 278, 278, 306, 306, 570, 570, 599, 599, 789, 789, 906, 906, 1199, 1199, 1292, 1292], "q = (0, 1/2, 1/2)": [76, 76, 92, 92, 103, 103, 117, 117, 157, 157, 167, 167, 176, 176, 197, 197, 228, 228, 238, 238, 256, 256, 264, 264, 265, 265, 268, 268, 324, 324, 557, 557, 603, 603, 791, 791, 909, 909, 1179, 1179, 1287, 1287], "q = (1/2, 1/2, 0)": [86, 86, 105, 105, 114, 114, 126, 126, 134, 134, 171, 171, 181, 181, 204, 204, 220, 220, 228, 228, 252, 252, 270, 270, 270, 270, 284, 284, 324, 324, 565, 565, 609, 609, 791, 791, 905, 905, 1219, 1219, 1242, 1242], "q = (1/2, 1/2, 1/2)": [95, 95, 109, 109, 123, 123, 137, 137, 150, 150, 172, 172, 188, 188, 197, 197, 225, 225, 238, 238, 259, 259, 259, 259, 262, 262, 286, 286, 305, 305, 567, 567, 599, 599, 791, 791, 906, 906, 1213, 1213, 1268, 1268]}, "dispersion_cm-1": {"(ζ, 0, 0)": {"ζ = 0": [0, 0, 0, 101, 106, 115, 117, 126, 137, 145, 150, 154, 168, 180, 194, 197, 202, 222, 223, 223, 235, 264, 270, 277, 278, 279, 279, 286, 309, 344, 555, 561, 609, 611, 788, 791, 909, 909, 1193, 1254, 1255, 1261], "ζ = 1/4*": [27, 38, 98, 102, 103, 104, 110, 124, 143, 148, 148, 156, 180, 183, 198, 206, 211, 219, 227, 234, 243, 260, 268, 271, 275, 276, 282, 283, 307, 336, 560, 564, 609, 610, 788, 790, 907, 907, 1208, 1248, 1251, 1260], "ζ = 1/2": [63, 63, 77, 77, 100, 100, 130, 130, 142, 142, 174, 174, 185, 185, 202, 202, 222, 222, 232, 232, 259, 259, 263, 263, 276, 276, 278, 278, 314, 314, 566, 566, 609, 609, 789, 789, 905, 905, 1232, 1232, 1252, 1252]}, "(0, ζ, 0)": {"ζ = 0": [0, 0, 0, 101, 115, 117, 126, 130, 136, 137, 150, 154, 168, 181, 191, 194, 197, 222, 223, 231, 235, 264, 267, 270, 277, 278, 279, 286, 309, 370, 553, 561, 609, 611, 791, 798, 909, 909, 1162, 1193, 1254, 1255], "ζ = 1/4*": [23, 34, 72, 84, 106, 114, 127, 134, 140, 141, 147, 152, 182, 184, 185, 192, 206, 227, 231, 235, 237, 250, 264, 264, 267, 272, 274, 277, 334, 367, 554, 559, 609, 610, 792, 797, 908, 909, 1166, 1188, 1254, 1254], "ζ = 1/2": [49, 49, 76, 76, 108, 108, 135, 135, 137, 137, 170, 170, 180, 180, 190, 190, 204, 204, 232, 232, 256, 256, 260, 260, 264, 264, 268, 268, 356, 356, 557, 557, 610, 610, 795, 795, 909, 909, 1176, 1176, 1254, 1254]}, "(0, 0, ζ)": {"ζ = 0": [0, 0, 0, 101, 106, 115, 117, 126, 136, 137, 150, 168, 178, 180, 191, 194, 197, 222, 223, 223, 235, 264, 267, 270, 277, 279, 279, 286, 304, 364, 553, 561, 609, 613, 788, 791, 909, 910, 1162, 1193, 1255, 1340], "ζ = 1/4*": [31, 38, 86, 94, 98, 109, 123, 124, 124, 130, 167, 167, 179, 183, 194, 201, 204, 217, 224, 235, 238, 254, 268, 269, 277, 279, 280, 288, 300, 347, 553, 561, 604, 612, 788, 791, 908, 911, 1163, 1194, 1262, 1340], "ζ = 1/2": [51, 63, 85, 90, 99, 103, 108, 111, 128, 134, 168, 172, 189, 191, 203, 208, 211, 222, 225, 241, 242, 255, 268, 269, 270, 276, 280, 290, 294, 325, 553, 561, 599, 612, 788, 791, 907, 913, 1165, 1194, 1269, 1340]}}, "density_of_states": {"bin_width_cm-1": 100, "percent_of_modes": [9, 27, 30, 5, 0, 5, 4, 5, 0, 5, 0, 2, 6, 1]}, "mean_frequency_cm-1": 394, "mean_frequency_by_element_cm-1": {"K": 122, "Na": 224, "B": 887, "O": 433}, "debye_temperature_of_the_mean_frequency_K": 755, "widest_gap_cm-1": 249, "branch_groups": [{"branches": 30, "range_cm-1": [0, 370], "kinetic_energy_percent": {"Na": 40, "O": 36, "K": 20}}, {"branches": 2, "range_cm-1": [553, 570], "kinetic_energy_percent": {"O": 91}}, {"branches": 2, "range_cm-1": [598, 613], "kinetic_energy_percent": {"O": 91}}, {"branches": 2, "range_cm-1": [788, 798], "kinetic_energy_percent": {"B": 82, "O": 17}}, {"branches": 2, "range_cm-1": [905, 913], "kinetic_energy_percent": {"O": 100}}, {"branches": 4, "range_cm-1": [1162, 1340], "kinetic_energy_percent": {"B": 73, "O": 27}}], "zero_point_energy_meV_per_atom": 73.2, "vibrational_free_energy_meV_per_atom": {"50 K": 73, "100 K": 71, "200 K": 60, "298 K": 41, "600 K": -53, "1000 K": -230}, "vibrational_entropy_J_per_K_mol_atoms": {"50 K": 1.6, "100 K": 6.2, "200 K": 15.1, "298 K": 22.0, "600 K": 36.5, "1000 K": 48.3}, "isochoric_heat_capacity_J_per_K_mol_atoms": {"50 K": 3.7, "100 K": 9.8, "200 K": 15.8, "298 K": 18.6, "600 K": 22.4, "1000 K": 23.9}, "isochoric_specific_heat_at_298_K_J_per_g_K": 0.905, "mean_on_site_force_constant_N_per_m": {"K": 40, "Na": 75, "B": 600, "O": 276}, "rms_displacement_along_one_axis_at_298_K_Å": {"K": 0.137, "Na": 0.114, "B": 0.095, "O": 0.119}, "rms_displacement_along_one_axis_at_0_K_Å": {"K": 0.063, "Na": 0.062, "B": 0.056, "O": 0.066}, "rms_displacement_by_axis_at_298_K_Å": {"K": {"a": 0.129, "b": 0.153, "c": 0.126}, "Na": {"a": 0.111, "b": 0.12, "c": 0.111}, "B": {"a": 0.094, "b": 0.097, "c": 0.094}, "O": {"a": 0.103, "b": 0.145, "c": 0.105}}}, "ground_state": {"method": "r²SCAN", "program": "dft", "energy_above_hull_meV_per_atom": 0, "magnetic_order": "none"}, "notes_on_the_results": {"notes": ["The zone's boundary is listed only where a wave doubles the cell. The softest mode there has 36% of its kinetic energy on O, 33% on K and 25% on Na, and moves the atoms mostly along a."]}, "run_times": {"this_property": ["r²SCAN single point, 15 runs (14 atoms, 4×4×4 k-mesh): 15 to 20 s each on 4 vCPUs (AMD EPYC), summing to 4.3 min.", "r²SCAN single point, 47 runs (28 atoms, 32 k-points): 9 to 18 s each on 16 vCPUs (AMD EPYC), summing to 9.3 min.", "r²SCAN DFPT permittivity and Born charges with their ground state (14 atoms, 54 k-points, further k-points of its own for the field's response): 12 s on 16 vCPUs (AMD EPYC).", "phonopy, phonon spectrum and thermal properties from given force constants (14 atoms): 3 s on 4 vCPUs (AMD EPYC).", "phonopy, phonon density of states from given force constants (14 atoms): 2 s on 4 vCPUs (AMD EPYC).", "phonopy, phonon dispersion from given force constants (14 atoms): 2 s on 4 vCPUs (AMD EPYC).", "Together these used 2.8 vCPU-hours."]}}